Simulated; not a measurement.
{"formula": "LiMgVO4", "space_group": "Cmcm", "property": "the electronic and static permittivities, Born charges and optical vibrations at Γ", "method": {"name": "the dielectric response, starting from the crystal as relaxed in r²SCANh", "program": "our DFT code", "run_in": "r²SCANh", "as_run": ["Our DFT code calculated the response to a field and the vibrations at Γ by perturbation theory in r²SCANh, for the relaxed crystal. The force constants come from a coarser k-mesh than usual, and are corrected by the change that r²SCAN shows between the two."], "by_quantity": ["birefringence: r²SCANh, of the electrons alone, at long wavelengths; in size", "refractive index: r²SCANh, of the electrons alone, at long wavelengths"], "in_general": "Perturbation theory gives the electronic permittivity and, except in most magnets, the Born charges. Where it can't take the ground state's functional, another stands in. Harmonic vibrations give the ions' part. Against measurements, r²SCAN's electronic permittivity was typically 5% off (HSE06's 2%), at worst 31% high or 66% low, and the top frequency 3%. Across 120 crystals, r²SCAN's static permittivity was typically 4% off below 20, and 21% above. Our DFT code gives the electrons' response and force constants. A repeat uses VASP. Our own scripts take slopes where runs give only forces or Berry phases, impose symmetry and sum rules, find the modes, and apply Gonze and Lee's formulas."}, "notes": ["Our DFT code calculated the response to a field and the vibrations at Γ by perturbation theory in r²SCANh, for the relaxed crystal. The force constants come from a coarser k-mesh than usual, and are corrected by the change that r²SCAN shows between the two."], "structure": {"cell": {"a": 5.61, "b": 8.546, "c": 6.199}, "sites": [["Li", "4c", 0, 0.3373, 0.25], ["Mg", "4a", 0, 0, 0], ["V", "4c", 0, 0.6455, 0.25], ["O", "8f", 0, 0.2412, 0.5302], ["O", "8g", 0.2443, 0.5201, 0.25]], "relaxed_in": "r²SCANh", "starting_structure": "a measured one from the Crystallography Open Database"}, "values": {"electronic_permittivity": 3.29, "static_permittivity": 8.8, "refractive_index": 1.815, "birefringence": 0.025, "lowest_optical_vibration_at_Γ_in_cm⁻¹": 118, "highest_vibration_at_Γ_without_the_longitudinal_shift_in_cm⁻¹": 938, "highest_vibration_at_Γ_with_the_longitudinal_shift_in_cm⁻¹": 1007}, "notes_on_the_results": {"notes": ["Electronic permittivity ε∞, with the ions held: 3.25 along a, 3.34 along b and 3.29 along c, with a mean of 3.29. Well below the gap and above the vibrations, the mean gives a refractive index of 1.815, and the birefringence is 0.025.", "Born charges in e, as means over directions: Li +1.09 (principal values +0.87, +1.09 and +1.30), Mg +2.48 (principal values +2.07, +2.55 and +2.81), V +3.46, O1 −1.69 (principal values −3.01, −1.10 and −0.96), O2 −1.83 (principal values −3.12, −1.20 and −1.16).", "Static permittivity, with the ions free and the cell held: 11.4 along a, 8.08 along b and 6.99 along c, with a mean of 8.82. Of the 5.53 that the ions add to the mean, 1.34 comes from the vibration at 196 cm⁻¹ (kinetic energy 51% O and 43% Li), 0.91 from that at 321 cm⁻¹ (68% Mg and 23% O) and 0.90 from that at 331 cm⁻¹ (65% Mg and 25% O). The polar vibrations' mean frequency, weighted by what each adds and taken over inverse squares, is 290 cm⁻¹.", "Optical vibrations at Γ, without the longitudinal shift, run from 118 to 938 cm⁻¹, and number 39. The lowest one's kinetic energy is 46% O, 44% V and 11% Li, and the highest one's 86% O and 13% V. With the field that a long polar wave brings, the highest frequency in any direction is 1007 cm⁻¹, and that vibration's kinetic energy is 74% O and 24% V."]}, "run_times": {"this_calculation": ["Our DFT code, r²SCANh DFPT Γ-point phonons with their ground state (14 atoms, 36 k-points): 6.3 min on 16 vCPUs (AMD EPYC).", "Our DFT code, r²SCAN DFPT Γ-point phonons with their ground state, 2 runs (14 atoms): 8 s (36 k-points) and 11 s (60 k-points) on 16 vCPUs (AMD EPYC).", "Our DFT code, r²SCANh single point (14 atoms, 16 k-points): 6 s on 16 vCPUs (AMD EPYC).", "Our DFT code, r²SCANh DFPT permittivity and Born charges with their ground state (14 atoms, 16 k-points): 5.4 min on 16 vCPUs (AMD EPYC).", "Together these used 3.2 vCPU-hours."]}}